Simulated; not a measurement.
{"formula": "HfZrTiIr", "space_group": "Imm2", "property": "magnetic ground state among collinear orders", "method": {"name": "r²SCAN", "program": "dft", "known_error": "On metals with no moment on V to Ni or in an f shell in our tests, it told rightly whether a magnet has a net moment or is an antiferromagnet in 4 of 7, gave moments to 7 of 18 that have no magnetic order, and made weak magnets' moments several times too large. Its competing phases and elements may have used any of our builds. Put on one zero, their energies agreed within 0.13 meV per atom in nine of ten, but about one magnetic run in fifty ended in another state."}, "notes": ["The moments are spins alone, and a site's is that within a sphere whose radius is about 0.4 of its atom's shortest bond.", "The values with spin–orbit coupling rest on a further run, with no atom moved and the spins started along c. All the others leave it out.", "r²SCAN can give a metal moments that are too large, or that the real one lacks, and can choose the wrong order."], "caution": "Some of these results are doubtful; see the notes after them.", "structure": {"cell": {"a": 3.344, "b": 4.545, "c": 9.696}, "sites": [["Hf", "2a", 0, 0, 0], ["Zr", "2b", 0, 0.5, 0.2331], ["Ti", "2b", 0, 0.5, 0.7706], ["Ir", "2a", 0, 0, 0.4944]], "relaxed_in": "r²SCAN", "starting_structure": "a calculated one from the Alexandria database"}, "values": {"magnetic_order": "antiferromagnetic", "kind_of_order_is_decided_in_this_method": true, "net_moment_μB_per_formula_unit": 0.0, "site_moments_μB": {"Zr": [0.19, -0.19], "Ti": [0.47, -0.47]}, "with_spin_orbit": {"sizes_of_spin_moments_μB": {"Zr": 0.19, "Ti": 0.46}}, "without_it_on_the_same_k_points": {"sizes_of_spin_moments_μB": {"Zr": 0.19, "Ti": 0.47}}, "list_of_orders": [{"order": "the ground state's order (spins opposed in none of the Ti–Ti pairs at 3.32 Å, all of the Ti–Zr pairs at 4.51 Å and none of the Ti–Ti pairs at 4.55 Å)", "energy_meV_per_magnetic_atom": -6.5}, {"order": "parallel spins", "energy_meV_per_magnetic_atom": 0}, {"order": "spins opposed in all of the Ti–Ti pairs at 3.32 Å and none at 4.55 Å (0.1 μB on Zr and 0.6 μB on Ti)", "energy_meV_per_magnetic_atom": 1.2}]}, "ground_state": {"method": "r²SCAN", "program": "dft", "energy_above_hull_meV_per_atom": 96}, "notes_on_the_results": {"notes": ["By their coarse meshes of k-points, the list's energies can be several meV off.", "Spins are parallel out to 4.54 Å, and opposed in all of the Ti–Ti pairs at 5.61 Å and in none at 5.64 Å. The spins form alternating (001) layers, 4.8 Å apart.", "This is the lowest state found from 11 collinear starts. The list's distances and energies, per Ti, are from rougher runs with fewer k-points, on the structure relaxed from parallel spins. With the two compared states relaxed and with the full k-points, this state lies 7.0 meV per Ti below parallel spins. The list leaves out further states, from +1.2 up."]}}